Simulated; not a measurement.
{"formula": "Ti2SbS", "space_group": "R3m", "property": "plasma frequency and Fermi velocity", "method": {"name": "r²SCAN", "program": "The DFT code and BoltzTraP2 26.3.1", "known_error": "In our tests on 28 metals, its plasma frequencies missed the measured ones by 13% in the median and were mostly too high, most of all in the magnets Fe and FeSn, at 1.7 and 2.6 times the measured."}, "notes": ["BoltzTraP2 interpolated the bands from 290 irreducible k-points. The sums over the Fermi surface are at 300 K, without spin–orbit coupling. The plasma frequency is Drude's, unscreened. All electrons are taken to have one mean free path λ, which isn't calculated. Correlations that make electrons heavier are left out."], "values": {"plasma_frequency_eV": 4.05, "rms_fermi_velocity_1e5_m_per_s": 4.12, "resistivity_times_mean_free_path_1e-16_ohm_m2": 13.1, "lowest_plasma_frequency_eV": 4.0, "highest_plasma_frequency_eV": 4.13, "resistivity_times_mean_free_path_along_best_axis_1e-16_ohm_m2": 12.8, "resistivity_times_mean_free_path_along_worst_axis_1e-16_ohm_m2": 13.9}, "structure": {"cell": {"a": 3.568, "c": 19.339}, "sites": [["Ti", "3a", 0, 0, 0], ["Ti", "3a", 0, 0, 0.2025], ["Sb", "3a", 0, 0, 0.4333], ["S", "3a", 0, 0, 0.6021]], "relaxed_in": "r²SCAN", "starting_structure": "a calculated one from the Alexandria database"}, "ground_state": {"method": "r²SCAN", "program": "dft", "energy_above_hull_meV_per_atom": 112, "magnetic_order": "none"}, "notes_on_the_results": {"notes": ["The plasma frequency is 4.00 eV in the ab plane and 4.13 along c, with a root mean square of 4.05. On their own k-mesh, these sums have 0.66 states per eV and atom at the Fermi level.", "The resistivity times λ is 12.8 × 10⁻¹⁶ Ω m² in the ab plane and 13.9 along c, with a harmonic mean of 13.1."]}, "run_times": {"this_property": ["r²SCAN single point with band energies, 3 runs (4 atoms, 722 k-points): from 13 s (bands at 132 k-points) to 16 s (bands at 320 k-points) on 4 vCPUs (AMD EPYC), summing to 45 s.", "BoltzTraP2, band interpolation and Boltzmann transport, 2 runs (4 atoms): 3 s (3 bands, 132 irreducible k-points) and 3 s (4 bands, 290 irreducible k-points) on 4 vCPUs (AMD EPYC).", "Together these used 3.4 vCPU-minutes."]}}